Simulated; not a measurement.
{"formula": "LaNi2Sb2", "space_group": "P4/nmm", "property": "relaxed structure and formation energy", "method": {"name": "r²SCAN", "program": "dft", "known_error": "On compounds other than oxides and halides in our tests, it missed measured formation enthalpies by 0.06 eV per atom and volumes by 1.6% on average. Its competing phases and elements may have used any of our builds. Put on one zero, their energies agreed within 0.13 meV per atom in nine of ten, but about one magnetic run in fifty ended in another state."}, "notes": ["A learned potential took the relaxation's first steps, and DFT finished it. No distortion of lower symmetry was looked for, except any that an order of spins or orbitals brings, so the crystal may be unstable against one.", "The values with spin–orbit coupling rest on a further run, with no atom moved. All the others leave it out.", "The hull is built from a list of measured and predicted phases of these elements, in the same method. Most of those were relaxed by a learned potential and then loosely by DFT, which in a few left the potential's cell as it was.", "In our tests the cohesive energies of 22 transition metals missed by 0.4 eV per atom on average, and a compound carries its elements' errors in proportion.", "The states at the Fermi level are averaged over about 0.1 eV.", "A label such as Ni1 counts that element's sites, in the structure's order.", "The formation energy is relative to double hcp La, ferromagnetic fcc Ni and rhombohedral Sb."], "caution": "Some of these results are doubtful; see the notes after them.", "structure": {"origin_choice": 2, "cell": {"a": 4.499, "c": 10}, "sites": [["La", "2c", 0.25, 0.25, 0.2381], ["Ni", "2a", 0.75, 0.25, 0], ["Ni", "2c", 0.25, 0.25, 0.6207], ["Sb", "2b", 0.75, 0.25, 0.5], ["Sb", "2c", 0.25, 0.25, 0.8744]], "relaxed_in": "r²SCAN", "before_relaxation": {"source": "a calculated one from the Open Quantum Materials Database", "space_group": "P4/nmm", "origin_choice": 2, "cell": {"a": 4.519, "c": 10.008}, "sites": [["La", "2c", 0.25, 0.25, 0.239], ["Ni", "2a", 0.75, 0.25, 0], ["Ni", "2c", 0.25, 0.25, 0.6218], ["Sb", "2b", 0.75, 0.25, 0.5], ["Sb", "2c", 0.25, 0.25, 0.8744]]}}, "values": {"formation_energy_eV_per_atom": -0.742, "energy_above_hull_meV_per_atom": 0, "cohesive_energy_eV_per_atom": 4.41, "band_gap_eV": 0.0, "states_at_fermi_level_per_eV_per_atom": 0.43, "unenhanced_sommerfeld_coefficient_mJ_per_K2_per_mol_of_atoms": 1.02, "density_g_per_cm3": 8.2, "volume_Å3_per_atom": 20.24, "magnetic_order": "none", "formation_energy_with_spin_orbit_eV_per_atom": -0.739, "band_gap_with_spin_orbit_eV": 0.0, "states_at_fermi_level_with_spin_orbit_per_eV_per_atom": 0.43, "dimensions_of_bonding": 3, "is_polar": false, "nearest_neighbours_Å": {"Ni–Sb": 2.54, "La–Ni": 3.28}, "neighbours": {"La": "8 Ni (4 at 3.28 and 4 at 3.48 Å) and 8 Sb (4 at 3.37 and 4 at 3.45 Å) [1 more Sb at 3.64 Å]", "Ni1": "4 Sb at 2.58 Å, 4 Ni at 3.18 Å and 4 La at 3.28 Å", "Ni2": "5 Sb (1 at 2.54 and 4 at 2.55 Å) and 4 La at 3.48 Å", "Sb1": "4 Ni at 2.55 Å, 4 Sb at 3.18 Å and 4 La at 3.45 Å", "Sb2": "5 Ni (1 at 2.54 and 4 at 2.58 Å) and 4 La at 3.37 Å [1 more La at 3.64 Å]"}, "lowest_mixture_of_other_formulas": [{"formula": "LaSb", "space_group": "Fm-3m", "share_of_atoms": 0.4, "formation_energy_eV_per_atom": -1.534, "structure_is_from": "the Materials Project"}, {"formula": "NiSb", "space_group": "P6_3/mmc", "share_of_atoms": 0.4, "formation_energy_eV_per_atom": -0.255, "structure_is_from": "the Materials Project"}, {"formula": "Ni", "share_of_atoms": 0.2}], "energy_above_that_mixture_meV_per_atom": -26}, "notes_on_the_results": {"notes": ["Learned potentials relaxed some other structures of this formula and put them higher, and DFT didn't calculate them, so one may still be lower. The nearest is in space group I4/mmm, and is estimated to lie about 45 meV per atom higher.", "The relaxed crystal is itself among the listed phases, one built by analogy with a form of PrNi₂Sb₂.", "No lower state came from starting with parallel or opposed spins."]}, "run_times": {"relaxation_and_ground_state": ["The learned potential PET-OMat, first guess at the structure, which DFT may not use (10 atoms): 9 s on 4 vCPUs (AMD EPYC).", "r²SCAN single point, 9 runs (10 atoms): from 10 s (196 k-points, light settings) to 33 s (192 k-points, spin-polarised, light settings) on 4 vCPUs (AMD EPYC), summing to 2.6 min.", "r²SCAN single point, 3 runs (20 atoms, spin-polarised, light settings): from 7 s (98 k-points) to 20 s (96 k-points) on 16 vCPUs (AMD EPYC), summing to 46 s.", "r²SCAN relaxation (10 atoms, 196 k-points, 4 steps): 9 s on 16 vCPUs (AMD EPYC).", "r²SCAN single point with band energies (10 atoms, 216 k-points, bands at 115 k-points): 11 s on 16 vCPUs (AMD EPYC).", "r²SCAN single point with density of states (10 atoms, 147 k-points, 1,176-point k-mesh for the density of states): 13 s on 16 vCPUs (AMD EPYC).", "r²SCAN+SOC single point with density of states (10 atoms, 147 k-points, 1,176-point k-mesh for the density of states): 29 s on 16 vCPUs (AMD EPYC).", "Together these used 40 vCPU-minutes."]}}